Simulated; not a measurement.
{"formula": "Al2AmS4", "space_group": "Cccm", "property": "relaxed structure and formation energy", "method": {"name": "r²SCAN", "program": "dft", "known_error": "On compounds of Pa to Cm in our tests, with or without rVV10, it missed over 50 measured formation enthalpies by 0.07 to 0.08 eV per atom and 147 volumes by 2.2% on average."}, "notes": ["DFT took every step of the relaxation. No distortion of lower symmetry was looked for, except any that an order of spins or orbitals brings, so the crystal may be unstable against one.", "The values with spin–orbit coupling rest on a further run, with no atom moved and the spins started along c. All the others leave it out. With Pa to Cm we haven't tested the coupling's effect on the formation energy against measurement, and it can differ much between functionals and between programs.", "The hull is built from a list of measured and predicted phases of these elements, in the same method. Most of those were relaxed by a learned potential and then loosely by DFT, which in a few left the potential's cell as it was.", "In our tests the cohesive energies of Th to Cm missed by up to 1 eV per atom.", "The density takes Am's mass number as 243.", "A label such as S1 counts that element's sites, in the structure's order.", "Our list of phases has no other structure of this formula, so none was compared.", "Nearly all the compounds of Am from which the hull is built are copies of like elements' compounds, so a missing competing phase is likelier than usual.", "A partly filled 5f shell has several states in r²SCAN, and a calculation can end in one that is up to 0.1 eV per atom above the lowest, with another gap and another ranking of the magnetic orders. In our tests against measurement, r²SCAN bound trivalent americium too weakly, by about 0.8 eV for each Am atom, and tetravalent by 0.4. So it can make americium divalent where it really isn't.", "The moments on americium are the spins alone, without the orbital moment. In trivalent americium, the usual kind, the orbital moment cancels the spin, so americium may really have no moment.", "Americium has no stable isotope, so this crystal is radioactive.", "With spin–orbit coupling a gap in r²SCAN is usually too narrow, so it needn't be nearer the real one than the gap without.", "r²SCAN can choose the wrong magnetic order, or give one to a crystal that really has none."], "structure": {"cell": {"a": 5.946, "b": 10.348, "c": 10.392}, "sites": [["Al", "8l", 0.0011, 0.2609, 0], ["Am", "4a", 0, 0, 0.25], ["S", "8k", 0.25, 0.25, 0.1644], ["S", "8l", 0.2335, 0.914, 0]], "relaxed_in": "r²SCAN", "before_relaxation": {"source": "a guess, made by putting other elements into another crystal's structure, with its cell estimated from like compounds, by learned potentials and a fit to DFT's volumes", "space_group": "Cccm", "cell": {"a": 5.901, "b": 10.363, "c": 10.389}, "sites": [["Al", "8l", 0.0012, 0.261, 0], ["Am", "4a", 0, 0, 0.25], ["S", "8k", 0.25, 0.25, 0.1636], ["S", "8l", 0.2335, 0.9128, 0]]}}, "values": {"formation_energy_eV_per_atom": -1.573, "energy_above_hull_meV_per_atom": 0, "cohesive_energy_eV_per_atom": 4.61, "band_gap_eV": 1.03, "gap_is_direct": false, "least_direct_gap_eV": 1.06, "density_g_per_cm3": 4.42, "volume_Å3_per_atom": 22.84, "magnetic_order": "ferromagnetic", "kind_of_order_is_decided_in_this_method": true, "net_moment_μB_per_formula_unit": 7.0, "formation_energy_with_spin_orbit_eV_per_atom": -1.543, "band_gap_with_spin_orbit_eV": 0.44, "dimensions_of_bonding": 3, "is_polar": false, "nearest_neighbours_Å": {"Al–S": 2.25, "Am–S": 3.08}, "neighbours": {"Al": "4 S (1 at 2.25, 2 at 2.26 and 1 at 2.29 Å) [AlS₄ tetrahedron, angles 97 to 120°]", "Am": "8 S (4 at 3.08 and 4 at 3.11 Å)", "S1": "2 Al at 2.26 Å (82° apart) and 2 Am at 3.11 Å", "S2": "2 Al at 2.25 and 2.29 Å (83° apart) and 2 Am at 3.08 Å"}, "shortest_distances_of_other_pairs_Å": {"Al–Al": 2.97, "Al–Am": 3.75}, "lowest_mixture_of_other_formulas": [{"formula": "Al2S3", "space_group": "I4_1/amd", "share_of_atoms": 0.714, "formation_energy_eV_per_atom": -1.244, "structure_is_from": "the Materials Project"}, {"formula": "AmS", "space_group": "Fm-3m", "share_of_atoms": 0.286, "formation_energy_eV_per_atom": -2.256, "structure_is_by_analogy": true}], "energy_above_that_mixture_meV_per_atom": -40}, "notes_on_the_results": {"notes": ["Through its 4 S, Al shares edges with 2 Al and 2 Am, and corners with 4 Am. Through its 8 S, Am shares edges with 4 Al and 2 Am, and corners with 8 Al and 4 Am.", "The formation energy is relative to fcc Al, distorted double hcp Am (antiferromagnetic in r²SCAN, unlike the real metal) and orthorhombic S₈.", "The relaxed crystal is itself among the listed phases, one built by analogy with a form of EuAl₂S₄.", "The band gap is indirect, from a point near k = (0.21, 1, 0) to Γ. Both edges of the gap belong to the majority spin. The least direct gap within one spin lies at Γ. r²SCAN puts the filled 5f levels of americium too high and the empty ones too low, so the real gap may be much wider than r²SCAN's. Here k is in the reciprocal axes of the conventional cell."]}, "run_times": {"relaxation_and_ground_state": ["r²SCAN single point, 5 runs (spin-polarised): from 39 s (14 atoms, 32 k-points, light settings) to 56 s (28 atoms, 16 k-points, light settings) on 4 vCPUs (Intel Xeon), summing to 4.2 min.", "r²SCAN single point, 9 runs (spin-polarised): from 14 s (28 atoms, 16 k-points, light settings) to 79 s (28 atoms, 96 k-points) on 16 vCPUs, summing to 5.1 min.", "r²SCAN relaxation (14 atoms, 32 k-points, spin-polarised, 5 steps): 38 s on 16 vCPUs (Intel Xeon).", "r²SCAN single point with band energies, 2 runs (14 atoms, 192 k-points, spin-polarised): 39 s (bands at 11 k-points) and 43 s (bands at 57 k-points) on 16 vCPUs (Intel Xeon).", "r²SCAN single point with band energies (14 atoms, 24 k-points, bands at 13 k-points, spin-polarised): 57 s on 4 vCPUs (Intel Xeon).", "r²SCAN+SOC single point with band energies, 2 runs (14 atoms, 24 k-points): 32 s (bands at 13 k-points) and 85 s (with a search for the band edges over many further k-points) on 16 vCPUs (AMD EPYC).", "Together these used 2.8 vCPU-hours."]}}